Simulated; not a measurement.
{"formula": "C2H7Cl2MnNO2", "space_group": "C2/c", "property": "Bader charges", "method": {"name": "r²SCAN+U+rVV10 (U = 1.7 eV on Mn), with Bader's analysis of the density", "program": "our DFT code", "known_error": "In our tests on over 100 crystals, our DFT code's and VASP's mean charges of an element differed by 0.01 e in the median, and by about 0.3 e at most, in perchlorates, where our DFT code's match a calculation with all the electrons."}, "notes": ["Sites are numbered by element in the order of the structure's list, and are given only where an element's atoms differ by 0.05 e or more.", "A Bader charge is not an oxidation state: in a salt it's usually smaller, and in an alloy it also counts how the atoms share the space.", "Our own script averages the atoms' charges, and gives any maximum of the density on a bond between two like atoms of a non-metal or metalloid to those atoms.", "The remaining notes are on the crystal's structure and ground state.", "In our tests on oxides of divalent Mn or Ni, the gap in r²SCAN with a U was mostly too narrow, by up to 1.8 eV.", "r²SCAN+U+rVV10 can choose the wrong magnetic order, or give one to a crystal that really has none."], "values": {"mean_charges_e": {"N": -1.19, "H": 0.31, "Mn": 1.51, "C": 0.82, "O": -1.31, "Cl": -0.76}, "charges_of_unlike_sites_e": {"H1": 0.05, "H2": 0.04, "H3": 0.47, "H4": 0.08, "H5": 0.53, "H6": 0.52, "H7": 0.48, "C1": -0.05, "C2": 1.7}, "mean_basin_volumes_Å3": {"N": 16.1, "H": 4.2, "Mn": 10.7, "C": 7.5, "O": 15.3, "Cl": 30.7}}, "structure": {"cell": {"a": 15.122, "b": 6.952, "c": 13.265, "beta": 107.24}, "sites": [["N", "8f", 0.0947, 0.1059, 0.4064], ["H", "8f", -0.0086, 0.2685, 0.8551], ["H", "8f", -0.0007, 0.4792, 0.3757], ["H", "8f", 0.024, 0.1032, 0.3914], ["H", "8f", 0.0663, 0.3624, 0.9735], ["H", "8f", 0.1165, -0.0171, 0.3758], ["H", "8f", 0.1141, 0.2288, 0.3737], ["H", "8f", 0.1255, 0.1091, 0.4862], ["Mn", "8f", 0.2473, 0.3561, 0.2471], ["C", "8f", 0.0384, 0.3868, 0.8886], ["C", "8f", 0.118, 0.3923, 0.8427], ["O", "8f", 0.1468, 0.4464, 0.3216], ["O", "8f", 0.1528, 0.2329, 0.8282], ["Cl", "8f", 0.1302, 0.1015, 0.1456], ["Cl", "8f", 0.1959, 0.3887, 0.6077]], "relaxed_in": "r²SCAN+U+rVV10 (U = 1.7 eV on Mn)", "starting_structure": "a measured one from the Crystallography Open Database"}, "ground_state": {"method": "r²SCAN+U+rVV10", "program": "our DFT code", "energy_above_hull_meV_per_atom": 44, "magnetic_order": "antiferromagnetic"}, "run_times": {"this_property": ["Our DFT code, r²SCAN+U+rVV10 single point with Bader charges (60 atoms, 64 k-points, spin-polarised): 2.9 min on 16 vCPUs (AMD EPYC)."]}}